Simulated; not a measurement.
{"material": "amorphous Hf₀.₇Si₀.₃O₂ on monolayer MoSe₂", "family": "amorphous insulators on monolayer channels", "design": {"channel": "MoSe2", "host": "Hf", "guest": "Si", "share": 0.3, "nitrogen": 0}, "what": "one cell of amorphous Hf₀.₇Si₀.₃O₂", "formula": "Hf24O68Si10", "method": "Quenched from the melt with the learned potential PET-MAD, which also gave the vibrations, and relaxed with its cell in r²SCAN (our DFT code). The gap with vibrations is from one snapshot, so its difference from the gap at rest is noisy. A gap is at Γ. It passes over one filled level for every 20 anions, and up to as many empty ones that are spread over fewer than ten atoms. The optical permittivity is from r²SCAN in VASP.", "check_against_measurements": {"summary": "This method failed its check, against 20 barriers for holes by photoemission on MoS₂ and WS₂ of one or more layers. A change of insulator was 1.31 eV off (root mean square), where 0.5 was allowed and predicting no change gives 1.28. The values were 1.0 eV off, and the worst, one each of TiO₂ and ZnO, 2.5 eV. Three changes of channel on silica were 0.95 eV off, against 0.57. Six conduction edges by internal photoemission were from 0.4 eV too low to 1.4 eV too high. These figures are from before hydrogen was tethered to the anions in the melt. The channel's gap, which the barrier for electrons subtracts, is unchecked, as are the density, the permittivity and the bonds.", "properties": {}}, "caveats": ["By our own rule, a cell is partly crystallised if its cations' strongest Bragg peak is over half a perfect crystal's. Glassy ones have 0.15 to 0.4 of it, and some lie between.", "The hybrid's gaps of these glasses can miss those of real films by about 2 eV either way. Silica's is 9.9 eV against a measured 8.9 (Afanas'ev and Stesmans, 2000)."], "quench_ps": 13.8, "partly_crystallised": false, "density_g_cm3": 6.826, "optical_permittivity_zz": 3.478, "gap_ev": {"r2scan": 4.997, "hse06": 6.118, "dielectric_dependent_pbe0": 7.244, "dielectric_dependent_pbe0_with_vibrations": 6.957}, "cations": {"Hf": {"anions_around": 6.292, "median_bond_angstrom": 2.109}, "Si": {"anions_around": 4.0, "median_bond_angstrom": 1.63}}, "largest_force_left_ev_angstrom": 0.043, "structure_from_learned_potential": {"lattice_angstrom": [[11.224, 0.0, 0.0], [0.0, 11.224, 0.0], [0.0, 0.0, 11.224]], "sites_fractional": [["O", 0.5688, 0.8815, 0.0771], ["Hf", 0.6053, 0.7959, 0.4791], ["Hf", 0.4551, 0.9655, 0.2153], ["O", 0.6964, 0.4597, 0.2262], ["Hf", 0.5086, 0.5173, 0.6009], ["O", 0.1344, 0.4157, 0.5485], ["O", 0.0866, 0.235, 0.1585], ["Hf", 0.6151, 0.2688, 0.2517], ["O", 0.1199, 0.8497, 0.2216], ["O", 0.2457, 0.7996, 0.6421], ["Hf", 0.1827, 0.9874, 0.3838], ["O", 0.5163, 0.1403, 0.1593], ["O", 0.9063, 0.2203, 0.0286], ["O", 0.597, 0.8869, 0.8247], ["O", 0.387, 0.9868, 0.7752], ["Hf", 0.5551, 0.5396, 0.1462], ["O", 0.4553, 0.8922, 0.5598], ["O", 0.1951, 0.5568, 0.326], ["Hf", 0.2578, 0.7164, 0.2333], ["O", 0.4027, 0.6, 0.2295], ["O", 0.1196, 0.1794, 0.9345], ["Hf", 0.0791, 0.8602, 0.0018], ["O", 0.1821, 0.7075, 0.0546], ["O", 0.0023, 0.9104, 0.4001], ["O", 0.649, 0.6264, 0.5534], ["O", 0.6049, 0.6588, 0.003], ["O", 0.3772, 0.4483, 0.4895], ["O", 0.8612, 0.5357, 0.451], ["O", 0.0466, 0.928, 0.6452], ["O", 0.3611, 0.4848, 0.7081], ["Hf", 0.4083, 0.4177, 0.8814], ["Si", 0.3432, 0.7951, 0.5351], ["Si", 0.6614, 0.7701, 0.081], ["O", 0.8439, 0.0724, 0.4971], ["O", 0.6858, 0.9045, 0.5968], ["O", 0.3092, 0.0372, 0.2829], ["O", 0.5936, 0.372, 0.5499], ["Si", 0.9989, 0.8119, 0.2938], ["O", 0.6676, 0.6933, 0.2082], ["Hf", 0.4473, 0.8915, 0.9269], ["O", 0.481, 0.3868, 0.2295], ["O", 0.2532, 0.019, 0.5343], ["O", 0.3134, 0.5285, 0.9763], ["O", 0.4003, 0.2344, 0.5881], ["O", 0.362, 0.8281, 0.1564], ["Si", 0.8696, 0.3452, 0.7249], ["Hf", 0.2738, 0.3523, 0.6263], ["O", 0.0166, 0.6316, 0.5993], ["O", 0.5609, 0.473, 0.7729], ["Hf", 0.7495, 0.1667, 0.9315], ["Hf", 0.3381, 0.4472, 0.3235], ["O", 0.3648, 0.7423, 0.9049], ["Hf", 0.7879, 0.8434, 0.8408], ["Si", 0.5388, 0.2379, 0.5416], ["O", 0.8854, 0.7904, 0.2133], ["Hf", 0.9001, 0.2236, 0.4371], ["O", 0.1605, 0.172, 0.7025], ["O", 0.1594, 0.6473, 0.8299], ["Si", 0.1221, 0.2569, 0.8147], ["Si", 0.1146, 0.2595, 0.2971], ["O", 0.8274, 0.4847, 0.7287], ["O", 0.7951, 0.26, 0.3016], ["O", 0.1708, 0.9091, 0.865], ["O", 0.2732, 0.8098, 0.4043], ["Si", 0.2549, 0.6533, 0.9355], ["Hf", 0.0707, 0.7558, 0.7202], ["O", 0.0186, 0.3545, 0.3518], ["O", 0.9687, 0.7966, 0.8818], ["Hf", 0.8216, 0.6255, 0.6132], ["O", 0.5774, 0.1141, 0.9261], ["Hf", 0.8405, 0.3765, 0.1314], ["Hf", 0.8813, 0.9106, 0.5397], ["O", 0.0712, 0.1422, 0.3748], ["Hf", 0.8282, 0.6306, 0.293], ["Hf", 0.5465, 0.9903, 0.6833], ["Hf", 0.6888, 0.5329, 0.8808], ["O", 0.5553, 0.8855, 0.3376], ["O", 0.2344, 0.347, 0.8109], ["O", 0.0115, 0.6833, 0.3557], ["O", 0.4368, 0.6836, 0.5206], ["Hf", 0.2107, 0.9972, 0.7026], ["O", 0.6968, 0.2609, 0.0867], ["O", 0.2493, 0.2969, 0.3138], ["Si", 0.035, 0.1569, 0.0483], ["O", 0.8789, 0.7896, 0.6789], ["O", 0.0265, 0.016, 0.0682], ["O", 0.8105, 0.4656, 0.9875], ["O", 0.6028, 0.1452, 0.6328], ["Hf", 0.0466, 0.5233, 0.442], ["O", 0.5513, 0.4501, 0.9939], ["O", 0.9225, 0.5184, 0.2027], ["O", 0.7938, 0.7706, 0.4479], ["O", 0.767, 0.2798, 0.8024], ["O", 0.5572, 0.1968, 0.4036], ["O", 0.402, 0.263, 0.9697], ["O", 0.881, 0.3066, 0.5875], ["Si", 0.4697, 0.1482, 0.0174], ["O", 0.7785, 0.8095, 0.0127], ["O", 0.997, 0.3235, 0.7915], ["O", 0.7273, 0.6763, 0.7853], ["O", 0.3854, 0.0285, 0.027], ["O", 0.8092, 0.0199, 0.856]]}, "structure_after_r2scan": {"lattice_angstrom": [[10.938, 0.084, -0.36], [0.084, 11.584, 0.123], [-0.36, 0.123, 10.866]], "sites_fractional": [["O", 0.5406, 0.8647, 0.0769], ["Hf", 0.6005, 0.8051, 0.4895], ["Hf", 0.4375, 0.9674, 0.2073], ["O", 0.6754, 0.4618, 0.2305], ["Hf", 0.5003, 0.5252, 0.5809], ["O", 0.0859, 0.3775, 0.4989], ["O", 0.1551, 0.2167, 0.127], ["Hf", 0.6096, 0.2716, 0.2469], ["O", 0.0908, 0.8381, 0.2285], ["O", 0.2506, 0.8184, 0.6603], ["Hf", 0.1726, 0.9783, 0.3718], ["O", 0.5211, 0.1358, 0.1525], ["O", 0.9284, 0.2169, 0.0335], ["O", 0.5934, 0.8808, 0.8341], ["O", 0.3905, 0.0081, 0.7674], ["Hf", 0.5343, 0.5397, 0.1263], ["O", 0.4604, 0.9059, 0.5714], ["O", 0.1776, 0.524, 0.2551], ["Hf", 0.2459, 0.7028, 0.2544], ["O", 0.3984, 0.6029, 0.2394], ["O", 0.1188, 0.1605, 0.8961], ["Hf", 0.1272, 0.8675, 0.0337], ["O", 0.1885, 0.6855, 0.0709], ["O", 0.0004, 0.8854, 0.4246], ["O", 0.6396, 0.6165, 0.4855], ["O", 0.6174, 0.6522, 0.9985], ["O", 0.3447, 0.4743, 0.4688], ["O", 0.886, 0.5508, 0.4722], ["O", 0.0455, 0.9482, 0.6728], ["O", 0.3537, 0.477, 0.6881], ["Hf", 0.4138, 0.4161, 0.8639], ["Si", 0.3459, 0.8128, 0.5542], ["Si", 0.6475, 0.7646, 0.0865], ["O", 0.8783, 0.0859, 0.4989], ["O", 0.6909, 0.9304, 0.5975], ["O", 0.3016, 0.0439, 0.283], ["O", 0.5735, 0.3784, 0.5278], ["Si", 0.997, 0.7807, 0.3262], ["O", 0.6331, 0.6894, 0.2149], ["Hf", 0.4241, 0.8867, 0.9142], ["O", 0.4657, 0.3808, 0.1982], ["O", 0.2381, 0.0174, 0.5315], ["O", 0.3394, 0.5164, 0.9914], ["O", 0.3856, 0.2472, 0.5708], ["O", 0.3084, 0.849, 0.1544], ["Si", 0.8544, 0.3526, 0.7203], ["Hf", 0.2545, 0.3568, 0.5944], ["O", 0.0226, 0.6528, 0.6431], ["O", 0.5619, 0.492, 0.7571], ["Hf", 0.7597, 0.1677, 0.9337], ["Hf", 0.3299, 0.4365, 0.2956], ["O", 0.3807, 0.7242, 0.9318], ["Hf", 0.7974, 0.8459, 0.8672], ["Si", 0.5287, 0.2451, 0.533], ["O", 0.8694, 0.7357, 0.2746], ["Hf", 0.9251, 0.2359, 0.4446], ["O", 0.1472, 0.1914, 0.6669], ["O", 0.1718, 0.6417, 0.8415], ["Si", 0.1177, 0.262, 0.7909], ["Si", 0.1315, 0.2385, 0.2695], ["O", 0.8165, 0.4884, 0.7261], ["O", 0.7928, 0.2729, 0.3172], ["O", 0.2142, 0.9021, 0.8797], ["O", 0.2808, 0.8176, 0.4121], ["Si", 0.2679, 0.6399, 0.9566], ["Hf", 0.0845, 0.7752, 0.7525], ["O", 0.0163, 0.3321, 0.2694], ["O", 0.9922, 0.8122, 0.9199], ["Hf", 0.8465, 0.6451, 0.6302], ["O", 0.5861, 0.1092, 0.9167], ["Hf", 0.8515, 0.3659, 0.1459], ["Hf", 0.8811, 0.9264, 0.5602], ["O", 0.072, 0.1339, 0.3482], ["Hf", 0.7642, 0.6043, 0.334], ["Hf", 0.5608, 0.0061, 0.6992], ["Hf", 0.7014, 0.5333, 0.8793], ["O", 0.5471, 0.8859, 0.3379], ["O", 0.2304, 0.3493, 0.7932], ["O", 0.0894, 0.674, 0.3757], ["O", 0.4419, 0.7016, 0.5538], ["Hf", 0.208, 0.0199, 0.704], ["O", 0.7093, 0.2562, 0.0899], ["O", 0.2517, 0.2893, 0.3363], ["Si", 0.0615, 0.1518, 0.031], ["O", 0.8886, 0.8113, 0.7078], ["O", 0.0553, 0.019, 0.0696], ["O", 0.828, 0.4619, 0.9983], ["O", 0.5967, 0.162, 0.6378], ["Hf", 0.0341, 0.5027, 0.3723], ["O", 0.5671, 0.4444, 0.9791], ["O", 0.8964, 0.5124, 0.2446], ["O", 0.7902, 0.7723, 0.4899], ["O", 0.7605, 0.2872, 0.8071], ["O", 0.5461, 0.1982, 0.3953], ["O", 0.4126, 0.2588, 0.945], ["O", 0.8543, 0.309, 0.5828], ["Si", 0.4746, 0.1429, 0.0029], ["O", 0.7724, 0.8174, 0.045], ["O", 0.9911, 0.332, 0.7865], ["O", 0.7447, 0.6831, 0.7939], ["O", 0.3849, 0.0308, 0.0153], ["O", 0.806, 0.0201, 0.8575]]}, "run_times": ["r²SCAN and HSE06 on the channel in our DFT code, 2 runs (3 to 12 atoms): 10 to 58 s each on 16 vCPUs (AMD EPYC).", "melt, quench and vibrations of the glass with PET-MAD, 6 runs (102 atoms): 1,969 to 2,621 s each on 4 vCPUs (AMD EPYC).", "r²SCAN relaxation of the glass in our DFT code, 6 runs (102 atoms): 174 to 953 s each on 16 vCPUs (AMD EPYC, Intel Xeon).", "levels of the glass in our DFT code, once with HSE06 and twice with dielectric-dependent PBE0, 6 runs (102 atoms): 341 to 704 s each on 16 vCPUs (AMD EPYC, Intel Xeon).", "melt and quench of the film with PET-MAD, 16 runs (132 atoms): 1,466 to 2,608 s each on 4 vCPUs (AMD EPYC).", "relaxation of the sheet on the film with PET-MAD and D3, 16 runs (168 atoms): 446 to 769 s each on 4 vCPUs (AMD EPYC).", "r²SCAN+rVV10 relaxation of the stack in our DFT code, 16 runs (168 atoms): 84 to 420 s each on 16 vCPUs (AMD EPYC, Intel Xeon)."]}